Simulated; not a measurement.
{"material": "amorphous Al₀.₈Sn₀.₂O₁.₃₇N₀.₁₅ on GaN", "family": "amorphous insulators on GaN and silicon carbide", "design": {"channel": "GaN", "host": "Al", "guest": "Sn", "share": 0.2, "nitrogen": 0.1}, "what": "one periodic stack of amorphous Al₀.₈Sn₀.₂O₁.₃₇N₀.₁₅ and GaN(0001), with two interfaces", "formula": "Al40Ga120Sn10H18N128O77", "method": "Quenched from the melt with the learned potential PET-MAD, and partly relaxed in r²SCAN with the channel's inner planes held. The barriers use this stack's line-up, HSE06 edges for the channel, and dielectric-dependent PBE0 edges for the vibrating glass. The channel is two mirrored halves, whose backs are capped with hydrogen and face each other across a gap.", "check_against_measurements": {"summary": "Barriers for holes were compared with 18 photoemission values from three groups, mostly of simple oxides on GaN. A change of insulator within one group's values was 0.63 eV off, against 1.03 eV for predicting no change, but among the metal oxides alone it was hardly better than predicting no change. Barriers for electrons failed the same check (1.6 eV off, no better than no change), and oxynitrides, the interface's own dipole and the other properties are unchecked.", "properties": {"barrier for holes": {"bar": "missed, with an error in a change of 0.63 eV, where 0.5 was allowed and predicting no change gives 1.03", "least_change_taken_as_resolved": "0.65 eV"}}, "failed": {"barrier for electrons": "an error in a change of 1.63 eV, against a bar of 0.50 and 1.60 for predicting no change"}}, "known_limit": "Against 12 measured cases on GaN and SiC, ten of this method's conduction edges were within about 0.8 eV, as often high as low. MgO's was about 3 eV too low, and that of an oxide of Al and Ti 1.5 eV too high. So a change in the barrier for electrons between insulators was no better than predicting none.", "caveats": ["By our own rule, a cell is partly crystallised if its cations' strongest Bragg peak is over half a perfect crystal's. Glassy ones have 0.15 to 0.4 of it, and some lie between.", "The hybrid's gaps of these glasses can miss those of real films by about 2 eV either way. Silica's is 9.9 eV against a measured 8.9 (Afanas'ev and Stesmans, 2000), and MgO's barriers on GaN are 2.3 eV for holes and 0.1 for electrons, against a measured 1.2 and 2.8 (Supardan and colleagues, 2019)."], "against_photoemission": "This very pair wasn't compared. In the check's Al₂O₃ on GaN, the insulator's conduction edge over the channel's valence edge is 0.13 eV above the median of 3 series of measurements (whose values span 0.8 eV), and the barrier for holes is within 0.1 eV of the median of 2 series of measurements (whose values span 0.8 eV). Nitrogen moves the valence edge, and this design may miss by another amount.", "quench_ps": 13.8, "partly_crystallised": false, "strongest_bragg_peak_of_the_cations": 0.264, "barriers_ev": {"electrons": 0.955, "holes": 0.741}, "r2scan_gap_at_one_k_point_ev": 1.664, "largest_force_left_ev_angstrom": 0.085, "structure_from_learned_potential": {"lattice_angstrom": [[9.567, 5.524, 0.0], [-9.567, 5.524, 0.0], [0.0, 0.0, 45.638]], "sites_fractional": [["Ga", 0.0008, 0.5009, 0.6165], ["Ga", 0.169, 0.8298, 0.6156], ["Ga", 0.998, 0.9961, 0.6143], ["Ga", 0.1688, 0.3332, 0.6127], ["Ga", 0.338, 0.6649, 0.6145], ["Ga", 0.3383, 0.1683, 0.6137], ["Ga", 0.5067, 0.5016, 0.6151], ["Ga", 0.67, 0.8352, 0.6124], ["Ga", 0.5015, 0.9982, 0.6146], ["Ga", 0.6687, 0.3307, 0.6151], ["Ga", 0.8389, 0.6671, 0.6148], ["Ga", 0.8381, 0.1668, 0.6159], ["N", 0.1693, 0.663, 0.601], ["N", 0.3342, 0.9982, 0.6011], ["N", 0.1682, 0.165, 0.6002], ["N", 0.3385, 0.4986, 0.6008], ["N", 0.5017, 0.8336, 0.5999], ["N", 0.5053, 0.3355, 0.6006], ["N", 0.6724, 0.6683, 0.6003], ["N", 0.8348, 0.0023, 0.5997], ["N", 0.67, 0.1651, 0.6018], ["N", 0.8342, 0.4969, 0.6009], ["N", 0.0046, 0.8322, 0.6007], ["N", 0.0007, 0.3344, 0.6011], ["Ga", 0.1666, 0.6658, 0.5583], ["Ga", 0.3329, 0.9992, 0.5581], ["Ga", 0.1666, 0.1661, 0.5578], ["Ga", 0.3344, 0.5001, 0.5579], ["Ga", 0.5, 0.8335, 0.5575], ["Ga", 0.5009, 0.334, 0.5579], ["Ga", 0.6677, 0.6667, 0.5578], ["Ga", 0.8338, 0.0009, 0.5575], ["Ga", 0.6674, 0.1665, 0.5584], ["Ga", 0.8336, 0.4995, 0.5582], ["Ga", 0.0008, 0.8331, 0.5581], ["Ga", 0.9994, 0.3337, 0.5582], ["N", 0.0, 0.5, 0.5439], ["N", 0.1667, 0.8333, 0.5439], ["N", 0.0, 0.0, 0.5439], ["N", 0.1667, 0.3333, 0.5439], ["N", 0.3333, 0.6667, 0.5439], ["N", 0.3333, 0.1667, 0.5439], ["N", 0.5, 0.5, 0.5439], ["N", 0.6667, 0.8333, 0.5439], ["N", 0.5, 0.0, 0.5439], ["N", 0.6667, 0.3333, 0.5439], ["N", 0.8333, 0.6667, 0.5439], ["N", 0.8333, 0.1667, 0.5439], ["Ga", 0.0, 0.5, 0.501], ["Ga", 0.1667, 0.8333, 0.501], ["Ga", 0.0, 0.0, 0.501], ["Ga", 0.1667, 0.3333, 0.501], ["Ga", 0.3333, 0.6667, 0.501], ["Ga", 0.3333, 0.1667, 0.501], ["Ga", 0.5, 0.5, 0.501], ["Ga", 0.6667, 0.8333, 0.501], ["Ga", 0.5, 0.0, 0.501], ["Ga", 0.6667, 0.3333, 0.501], ["Ga", 0.8333, 0.6667, 0.501], ["Ga", 0.8333, 0.1667, 0.501], ["N", 0.1667, 0.6667, 0.4869], ["N", 0.3333, 1.0, 0.4869], ["N", 0.1667, 0.1667, 0.4869], ["N", 0.3333, 0.5, 0.4869], ["N", 0.5, 0.8333, 0.4869], ["N", 0.5, 0.3333, 0.4869], ["N", 0.6667, 0.6667, 0.4869], ["N", 0.8333, 1.0, 0.4869], ["N", 0.6667, 0.1667, 0.4869], ["N", 0.8333, 0.5, 0.4869], ["N", 0.0, 0.8333, 0.4869], ["N", 1.0, 0.3333, 0.4869], ["Ga", 0.1667, 0.6667, 0.4441], ["Ga", 0.3333, 1.0, 0.4441], ["Ga", 0.1667, 0.1667, 0.4441], ["Ga", 0.3333, 0.5, 0.4441], ["Ga", 0.5, 0.8333, 0.4441], ["Ga", 0.5, 0.3333, 0.4441], ["Ga", 0.6667, 0.6667, 0.4441], ["Ga", 0.8333, 1.0, 0.4441], ["Ga", 0.6667, 0.1667, 0.4441], ["Ga", 0.8333, 0.5, 0.4441], ["Ga", 0.0, 0.8333, 0.4441], ["Ga", 1.0, 0.3333, 0.4441], ["N", 0.0, 0.5, 0.43], ["N", 0.1667, 0.8333, 0.43], ["N", 0.0, 0.0, 0.43], ["N", 0.1667, 0.3333, 0.43], ["N", 0.3333, 0.6667, 0.43], ["N", 0.3333, 0.1667, 0.43], ["N", 0.5, 0.5, 0.43], ["N", 0.6667, 0.8333, 0.43], ["N", 0.5, 0.0, 0.43], ["N", 0.6667, 0.3333, 0.43], ["N", 0.8333, 0.6667, 0.43], ["N", 0.8333, 0.1667, 0.43], ["Ga", 0.0, 0.5, 0.3872], ["Ga", 0.1667, 0.8333, 0.3872], ["Ga", 0.0, 0.0, 0.3872], ["Ga", 0.1667, 0.3333, 0.3872], ["Ga", 0.3333, 0.6667, 0.3872], ["Ga", 0.3333, 0.1667, 0.3872], ["Ga", 0.5, 0.5, 0.3872], ["Ga", 0.6667, 0.8333, 0.3872], ["Ga", 0.5, 0.0, 0.3872], ["Ga", 0.6667, 0.3333, 0.3872], ["Ga", 0.8333, 0.6667, 0.3872], ["Ga", 0.8333, 0.1667, 0.3872], ["N", 0.1667, 0.6667, 0.3731], ["N", 0.3333, 1.0, 0.3731], ["N", 0.1667, 0.1667, 0.3731], ["N", 0.3333, 0.5, 0.3731], ["N", 0.5, 0.8333, 0.3731], ["N", 0.5, 0.3333, 0.3731], ["N", 0.6667, 0.6667, 0.3731], ["N", 0.8333, 1.0, 0.3731], ["N", 0.6667, 0.1667, 0.3731], ["N", 0.8333, 0.5, 0.3731], ["N", 0.0, 0.8333, 0.3731], ["N", 1.0, 0.3333, 0.3731], ["H", 0.3333, 1.0, 0.3508], ["H", 0.1667, 0.1667, 0.3508], ["H", 0.3333, 0.5, 0.3508], ["H", 0.5, 0.8333, 0.3508], ["H", 0.6667, 0.6667, 0.3508], ["H", 0.6667, 0.1667, 0.3508], ["H", 0.8333, 0.5, 0.3508], ["H", 0.0, 0.8333, 0.3508], ["H", 1.0, 0.3333, 0.3508], ["Ga", 0.9991, 0.4988, 0.0009], ["Ga", 0.1677, 0.835, 0.0013], ["Ga", 0.0034, 0.0051, 0.0018], ["Ga", 0.1635, 0.333, 0.0024], ["Ga", 0.3373, 0.668, 1.0], ["Ga", 0.3359, 0.1704, 0.0], ["Ga", 0.4973, 0.5052, 0.9962], ["Ga", 0.6744, 0.8367, 0.995], ["Ga", 0.4982, 0.0011, 0.0006], ["Ga", 0.6677, 0.3366, 0.999], ["Ga", 0.8326, 0.6662, 0.0029], ["Ga", 0.8281, 0.1671, 0.0016], ["N", 0.1687, 0.667, 0.014], ["N", 0.3329, 0.0021, 0.0145], ["N", 0.1699, 0.1694, 0.0151], ["N", 0.3316, 0.5006, 0.0139], ["N", 0.5055, 0.8355, 0.012], ["N", 0.5017, 0.3395, 0.0129], ["N", 0.6645, 0.6682, 0.0133], ["N", 0.8344, 0.0029, 0.0138], ["N", 0.6622, 0.1681, 0.0147], ["N", 0.8339, 0.4996, 0.015], ["N", 0.0017, 0.8358, 0.0148], ["N", 0.9969, 0.3331, 0.0154], ["Ga", 0.1672, 0.6664, 0.0569], ["Ga", 0.3336, 0.0008, 0.0571], ["Ga", 0.1675, 0.1668, 0.0575], ["Ga", 0.3342, 0.5003, 0.0567], ["Ga", 0.5018, 0.8338, 0.0559], ["Ga", 0.5007, 0.3351, 0.0559], ["Ga", 0.6651, 0.6668, 0.056], ["Ga", 0.8326, 0.9996, 0.0566], ["Ga", 0.666, 0.1674, 0.0571], ["Ga", 0.833, 0.4992, 0.0573], ["Ga", 0.0005, 0.8337, 0.0575], ["Ga", 0.9995, 0.3332, 0.0576], ["N", 0.0, 0.5, 0.0709], ["N", 0.1667, 0.8333, 0.0709], ["N", 0.0, 0.0, 0.0709], ["N", 0.1667, 0.3333, 0.0709], ["N", 0.3333, 0.6667, 0.0709], ["N", 0.3333, 0.1667, 0.0709], ["N", 0.5, 0.5, 0.0709], ["N", 0.6667, 0.8333, 0.0709], ["N", 0.5, 0.0, 0.0709], ["N", 0.6667, 0.3333, 0.0709], ["N", 0.8333, 0.6667, 0.0709], ["N", 0.8333, 0.1667, 0.0709], ["Ga", 0.0, 0.5, 0.1138], ["Ga", 0.1667, 0.8333, 0.1138], ["Ga", 0.0, 0.0, 0.1138], ["Ga", 0.1667, 0.3333, 0.1138], ["Ga", 0.3333, 0.6667, 0.1138], ["Ga", 0.3333, 0.1667, 0.1138], ["Ga", 0.5, 0.5, 0.1138], ["Ga", 0.6667, 0.8333, 0.1138], ["Ga", 0.5, 0.0, 0.1138], ["Ga", 0.6667, 0.3333, 0.1138], ["Ga", 0.8333, 0.6667, 0.1138], ["Ga", 0.8333, 0.1667, 0.1138], ["N", 0.1667, 0.6667, 0.1278], ["N", 0.3333, 1.0, 0.1278], ["N", 0.1667, 0.1667, 0.1278], ["N", 0.3333, 0.5, 0.1278], ["N", 0.5, 0.8333, 0.1278], ["N", 0.5, 0.3333, 0.1278], ["N", 0.6667, 0.6667, 0.1278], ["N", 0.8333, 1.0, 0.1278], ["N", 0.6667, 0.1667, 0.1278], ["N", 0.8333, 0.5, 0.1278], ["N", 0.0, 0.8333, 0.1278], ["N", 1.0, 0.3333, 0.1278], ["Ga", 0.1667, 0.6667, 0.1707], ["Ga", 0.3333, 1.0, 0.1707], ["Ga", 0.1667, 0.1667, 0.1707], ["Ga", 0.3333, 0.5, 0.1707], ["Ga", 0.5, 0.8333, 0.1707], ["Ga", 0.5, 0.3333, 0.1707], ["Ga", 0.6667, 0.6667, 0.1707], ["Ga", 0.8333, 1.0, 0.1707], ["Ga", 0.6667, 0.1667, 0.1707], ["Ga", 0.8333, 0.5, 0.1707], ["Ga", 0.0, 0.8333, 0.1707], ["Ga", 1.0, 0.3333, 0.1707], ["N", 0.0, 0.5, 0.1848], ["N", 0.1667, 0.8333, 0.1848], ["N", 0.0, 0.0, 0.1848], ["N", 0.1667, 0.3333, 0.1848], ["N", 0.3333, 0.6667, 0.1848], ["N", 0.3333, 0.1667, 0.1848], ["N", 0.5, 0.5, 0.1848], ["N", 0.6667, 0.8333, 0.1848], ["N", 0.5, 0.0, 0.1848], ["N", 0.6667, 0.3333, 0.1848], ["N", 0.8333, 0.6667, 0.1848], ["N", 0.8333, 0.1667, 0.1848], ["Ga", 0.0, 0.5, 0.2276], ["Ga", 0.1667, 0.8333, 0.2276], ["Ga", 0.0, 0.0, 0.2276], ["Ga", 0.1667, 0.3333, 0.2276], ["Ga", 0.3333, 0.6667, 0.2276], ["Ga", 0.3333, 0.1667, 0.2276], ["Ga", 0.5, 0.5, 0.2276], ["Ga", 0.6667, 0.8333, 0.2276], ["Ga", 0.5, 0.0, 0.2276], ["Ga", 0.6667, 0.3333, 0.2276], ["Ga", 0.8333, 0.6667, 0.2276], ["Ga", 0.8333, 0.1667, 0.2276], ["N", 0.1667, 0.6667, 0.2417], ["N", 0.3333, 1.0, 0.2417], ["N", 0.1667, 0.1667, 0.2417], ["N", 0.3333, 0.5, 0.2417], ["N", 0.5, 0.8333, 0.2417], ["N", 0.5, 0.3333, 0.2417], ["N", 0.6667, 0.6667, 0.2417], ["N", 0.8333, 1.0, 0.2417], ["N", 0.6667, 0.1667, 0.2417], ["N", 0.8333, 0.5, 0.2417], ["N", 0.0, 0.8333, 0.2417], ["N", 1.0, 0.3333, 0.2417], ["H", 0.3333, 1.0, 0.264], ["H", 0.1667, 0.1667, 0.264], ["H", 0.3333, 0.5, 0.264], ["H", 0.5, 0.8333, 0.264], ["H", 0.6667, 0.6667, 0.264], ["H", 0.6667, 0.1667, 0.264], ["H", 0.8333, 0.5, 0.264], ["H", 0.0, 0.8333, 0.264], ["H", 1.0, 0.3333, 0.264], ["O", 0.8576, 0.1735, 0.856], ["O", 0.6555, 0.0738, 0.7089], ["O", 0.3714, 0.2184, 0.8615], ["O", 0.0717, 0.3426, 0.8108], ["Al", 0.7187, 0.207, 0.841], ["O", 0.9321, 0.291, 0.7591], ["Al", 0.5851, 0.339, 0.7491], ["N", 0.003, 0.4974, 0.9583], ["O", 0.1123, 0.2886, 0.9629], ["O", 0.639, 0.6452, 0.7037], ["Al", 0.0567, 0.7672, 0.9006], ["O", 0.985, 0.7409, 0.8648], ["N", 0.3793, 0.8599, 0.7956], ["O", 0.6548, 0.321, 0.6565], ["Al", 0.7323, 0.5236, 0.8816], ["Al", 0.5437, 0.6976, 0.6722], ["Al", 0.3269, 0.2516, 0.7867], ["O", 0.5002, 0.7898, 0.6993], ["Al", 0.206, 0.608, 0.8827], ["O", 0.9957, 0.4856, 0.6575], ["O", 0.8607, 0.6737, 0.9626], ["O", 0.8033, 0.9427, 0.8931], ["Al", 0.529, 0.2389, 0.8775], ["O", 0.5254, 0.7356, 0.9057], ["N", 0.4712, 0.5019, 0.955], ["Al", 0.5187, 0.5916, 0.7346], ["O", 0.8364, 0.3541, 0.8202], ["Al", 0.9817, 0.3209, 0.9473], ["O", 0.2358, 0.9436, 0.8377], ["O", 0.2047, 0.5576, 0.758], ["O", 0.8612, 0.9694, 0.8115], ["N", 0.2186, 0.9477, 0.8993], ["Al", 0.1693, 0.6576, 0.9479], ["O", 0.5447, 0.54, 0.6554], ["O", 0.3994, 0.2718, 0.7502], ["O", 0.2517, 0.733, 0.8551], ["O", 0.4373, 0.5411, 0.8581], ["Sn", 0.7387, 0.1834, 0.769], ["O", 0.7671, 0.5962, 0.8078], ["O", 0.3494, 0.4792, 0.7178], ["O", 0.6812, 0.0899, 0.81], ["Al", 0.8912, 0.8511, 0.8775], ["Al", 0.0905, 0.7581, 0.8342], ["O", 0.6991, 0.3573, 0.8635], ["O", 0.4941, 0.9958, 0.6554], ["Al", 0.847, 0.5175, 0.9454], ["O", 0.5605, 0.4148, 0.8972], ["O", 0.6836, 0.9762, 0.7638], ["O", 0.0235, 0.0003, 0.9608], ["O", 0.3759, 0.1187, 0.7957], ["Al", 0.0988, 0.3753, 0.7726], ["Sn", 0.1623, 0.1533, 0.6684], ["Al", 0.8427, 0.4941, 0.8], ["O", 0.8148, 0.1991, 0.9616], ["O", 0.8608, 0.5612, 0.9086], ["O", 0.2623, 0.5129, 0.9067], ["O", 0.5551, 0.156, 0.7541], ["Al", 0.6763, 0.9164, 0.8041], ["Al", 0.2029, 0.5273, 0.7184], ["O", 0.8595, 0.17, 0.6583], ["O", 0.1514, 0.3239, 0.6537], ["O", 0.3805, 0.6796, 0.6539], ["O", 0.5881, 0.5141, 0.7582], ["Sn", 0.3467, 0.8221, 0.68], ["Al", 0.0133, 0.4364, 0.8322], ["Al", 0.3644, 0.3703, 0.8471], ["Al", 0.5681, 0.706, 0.8666], ["Al", 0.2077, 0.9848, 0.7206], ["O", 0.1477, 0.6766, 0.9108], ["O", 0.3256, 0.6585, 0.958], ["Al", 0.4, 0.0035, 0.7688], ["O", 0.8589, 0.6477, 0.6545], ["O", 0.3523, 0.0052, 0.6991], ["O", 0.5953, 0.3377, 0.709], ["O", 0.1968, 0.1451, 0.7112], ["O", 0.0773, 0.4535, 0.8675], ["Al", 0.3565, 0.735, 0.7664], ["O", 0.942, 0.8278, 0.9133], ["O", 0.8627, 0.5982, 0.7061], ["N", 0.6804, 0.3511, 0.9564], ["O", 0.8661, 0.7961, 0.7589], ["O", 0.1815, 0.2927, 0.8556], ["Al", 0.4093, 0.5956, 0.9315], ["Al", 0.8775, 0.8353, 0.9472], ["Al", 0.2789, 0.304, 0.7316], ["O", 0.9746, 0.2629, 0.9107], ["O", 0.8153, 0.9318, 0.7069], ["O", 0.5726, 0.846, 0.8436], ["Al", 0.2156, 0.0488, 0.8676], ["O", 0.0252, 0.5913, 0.8155], ["Al", 0.0087, 0.3401, 0.6709], ["N", 0.7206, 0.8471, 0.9553], ["O", 0.1671, 0.1334, 0.807], ["O", 0.0352, 0.011, 0.8613], ["O", 0.7431, 0.3873, 0.7703], ["Al", 0.1573, 0.1673, 0.9452], ["O", 0.5151, 0.1733, 0.9151], ["O", 0.4055, 0.8784, 0.7412], ["O", 0.5442, 0.0971, 0.8573], ["O", 0.1704, 0.7918, 0.6555], ["O", 0.0249, 0.834, 0.807], ["O", 0.1954, 0.2285, 0.9102], ["N", 0.983, 0.9977, 0.6551], ["Sn", 0.3295, 0.0084, 0.9354], ["Sn", 0.5557, 0.1527, 0.6877], ["Al", 0.827, 0.9939, 0.6712], ["O", 0.4969, 0.7138, 0.7535], ["Al", 0.5965, 0.5598, 0.7961], ["O", 0.5002, 0.0262, 0.9598], ["Al", 0.1464, 0.3383, 0.8912], ["O", 0.438, 0.4026, 0.8097], ["O", 0.1962, 0.824, 0.9608], ["O", 0.3427, 0.1901, 0.6537], ["Al", 0.0234, 0.6746, 0.6807], ["Sn", 0.4194, 0.9061, 0.8379], ["O", 0.725, 0.6874, 0.8706], ["O", 0.0749, 0.3669, 0.7059], ["Sn", 0.0176, 0.1441, 0.8304], ["O", 0.2072, 0.3063, 0.7652], ["Al", 0.58, 0.9089, 0.7306], ["Al", 0.836, 0.1175, 0.8923], ["Sn", 0.8628, 0.7856, 0.7175], ["Al", 0.6505, 0.1664, 0.9411], ["N", 0.3239, 0.1716, 0.9579], ["Al", 0.6689, 0.8899, 0.9212], ["O", 0.1808, 0.6621, 0.7013], ["O", 0.6582, 0.7405, 0.8013], ["Sn", 0.6891, 0.5016, 0.6792], ["O", 0.2183, 0.9629, 0.7582], ["O", 0.0605, 0.8462, 0.7032], ["Al", 0.1909, 0.9864, 0.7993], ["O", 0.6818, 0.847, 0.6532], ["Al", 0.8512, 0.7964, 0.7965], ["Sn", 0.5032, 0.3511, 0.9384], ["O", 0.6851, 0.0619, 0.9149]]}, "structure_after_r2scan": {"lattice_angstrom": [[9.567, 5.524, 0.0], [-9.567, 5.524, 0.0], [0.0, 0.0, 45.638]], "sites_fractional": [["Ga", 0.0002, 0.4989, 0.6164], ["Ga", 0.1677, 0.8285, 0.6156], ["Ga", 0.9984, 0.9955, 0.6137], ["Ga", 0.1684, 0.3326, 0.6129], ["Ga", 0.3373, 0.6647, 0.6146], ["Ga", 0.3387, 0.1681, 0.6136], ["Ga", 0.5062, 0.5016, 0.6152], ["Ga", 0.6695, 0.834, 0.6126], ["Ga", 0.5006, 0.9976, 0.6149], ["Ga", 0.6688, 0.3309, 0.6155], ["Ga", 0.8385, 0.6658, 0.6149], ["Ga", 0.8374, 0.1654, 0.6158], ["N", 0.1688, 0.6622, 0.6011], ["N", 0.3336, 0.9974, 0.6012], ["N", 0.1691, 0.1653, 0.6001], ["N", 0.338, 0.4984, 0.601], ["N", 0.5017, 0.8335, 0.6], ["N", 0.5056, 0.3355, 0.6008], ["N", 0.6724, 0.6676, 0.6004], ["N", 0.8343, 0.0012, 0.5997], ["N", 0.6694, 0.1648, 0.6021], ["N", 0.8341, 0.4962, 0.6009], ["N", 0.0038, 0.8306, 0.6005], ["N", 0.0004, 0.3327, 0.6009], ["Ga", 0.1666, 0.6658, 0.5584], ["Ga", 0.3328, 0.9991, 0.5582], ["Ga", 0.1669, 0.1663, 0.5577], ["Ga", 0.3344, 0.5001, 0.558], ["Ga", 0.5, 0.8336, 0.5577], ["Ga", 0.5011, 0.3342, 0.558], ["Ga", 0.6678, 0.6667, 0.5579], ["Ga", 0.8335, 0.0008, 0.5575], ["Ga", 0.6673, 0.1665, 0.5585], ["Ga", 0.8336, 0.4994, 0.5583], ["Ga", 0.0006, 0.8327, 0.558], ["Ga", 0.9995, 0.3335, 0.5582], ["N", 0.0, 0.5, 0.5439], ["N", 0.1667, 0.8333, 0.5439], ["N", 0.0, 0.0, 0.5439], ["N", 0.1667, 0.3333, 0.5439], ["N", 0.3333, 0.6667, 0.5439], ["N", 0.3333, 0.1667, 0.5439], ["N", 0.5, 0.5, 0.5439], ["N", 0.6667, 0.8333, 0.5439], ["N", 0.5, 0.0, 0.5439], ["N", 0.6667, 0.3333, 0.5439], ["N", 0.8333, 0.6667, 0.5439], ["N", 0.8333, 0.1667, 0.5439], ["Ga", 0.0, 0.5, 0.501], ["Ga", 0.1667, 0.8333, 0.501], ["Ga", 0.0, 0.0, 0.501], ["Ga", 0.1667, 0.3333, 0.501], ["Ga", 0.3333, 0.6667, 0.501], ["Ga", 0.3333, 0.1667, 0.501], ["Ga", 0.5, 0.5, 0.501], ["Ga", 0.6667, 0.8333, 0.501], ["Ga", 0.5, 0.0, 0.501], ["Ga", 0.6667, 0.3333, 0.501], ["Ga", 0.8333, 0.6667, 0.501], ["Ga", 0.8333, 0.1667, 0.501], ["N", 0.1667, 0.6667, 0.4869], ["N", 0.3333, 1.0, 0.4869], ["N", 0.1667, 0.1667, 0.4869], ["N", 0.3333, 0.5, 0.4869], ["N", 0.5, 0.8333, 0.4869], ["N", 0.5, 0.3333, 0.4869], ["N", 0.6667, 0.6667, 0.4869], ["N", 0.8333, 1.0, 0.4869], ["N", 0.6667, 0.1667, 0.4869], ["N", 0.8333, 0.5, 0.4869], ["N", 0.0, 0.8333, 0.4869], ["N", 1.0, 0.3333, 0.4869], ["Ga", 0.1667, 0.6667, 0.4441], ["Ga", 0.3333, 1.0, 0.4441], ["Ga", 0.1667, 0.1667, 0.4441], ["Ga", 0.3333, 0.5, 0.4441], ["Ga", 0.5, 0.8333, 0.4441], ["Ga", 0.5, 0.3333, 0.4441], ["Ga", 0.6667, 0.6667, 0.4441], ["Ga", 0.8333, 1.0, 0.4441], ["Ga", 0.6667, 0.1667, 0.4441], ["Ga", 0.8333, 0.5, 0.4441], ["Ga", 0.0, 0.8333, 0.4441], ["Ga", 1.0, 0.3333, 0.4441], ["N", 0.0, 0.5, 0.43], ["N", 0.1667, 0.8333, 0.43], ["N", 0.0, 0.0, 0.43], ["N", 0.1667, 0.3333, 0.43], ["N", 0.3333, 0.6667, 0.43], ["N", 0.3333, 0.1667, 0.43], ["N", 0.5, 0.5, 0.43], ["N", 0.6667, 0.8333, 0.43], ["N", 0.5, 0.0, 0.43], ["N", 0.6667, 0.3333, 0.43], ["N", 0.8333, 0.6667, 0.43], ["N", 0.8333, 0.1667, 0.43], ["Ga", 0.0, 0.5, 0.3872], ["Ga", 0.1667, 0.8333, 0.3872], ["Ga", 0.0, 0.0, 0.3872], ["Ga", 0.1667, 0.3333, 0.3872], ["Ga", 0.3333, 0.6667, 0.3872], ["Ga", 0.3333, 0.1667, 0.3872], ["Ga", 0.5, 0.5, 0.3872], ["Ga", 0.6667, 0.8333, 0.3872], ["Ga", 0.5, 0.0, 0.3872], ["Ga", 0.6667, 0.3333, 0.3872], ["Ga", 0.8333, 0.6667, 0.3872], ["Ga", 0.8333, 0.1667, 0.3872], ["N", 0.1667, 0.6667, 0.3731], ["N", 0.3333, 1.0, 0.3731], ["N", 0.1667, 0.1667, 0.3731], ["N", 0.3333, 0.5, 0.3731], ["N", 0.5, 0.8333, 0.3731], ["N", 0.5, 0.3333, 0.3731], ["N", 0.6667, 0.6667, 0.3731], ["N", 0.8333, 1.0, 0.3731], ["N", 0.6667, 0.1667, 0.3731], ["N", 0.8333, 0.5, 0.3731], ["N", 0.0, 0.8333, 0.3731], ["N", 1.0, 0.3333, 0.3731], ["H", 0.3333, 1.0, 0.3508], ["H", 0.1667, 0.1667, 0.3508], ["H", 0.3333, 0.5, 0.3508], ["H", 0.5, 0.8333, 0.3508], ["H", 0.6667, 0.6667, 0.3508], ["H", 0.6667, 0.1667, 0.3508], ["H", 0.8333, 0.5, 0.3508], ["H", 0.0, 0.8333, 0.3508], ["H", 1.0, 0.3333, 0.3508], ["Ga", 0.9959, 0.4982, 0.0008], ["Ga", 0.1651, 0.8347, 0.0013], ["Ga", 0.0007, 0.0046, 0.0017], ["Ga", 0.1604, 0.3326, 0.0022], ["Ga", 0.334, 0.6676, 0.9997], ["Ga", 0.3325, 0.1701, 0.9999], ["Ga", 0.494, 0.5053, 0.9962], ["Ga", 0.6714, 0.8363, 0.995], ["Ga", 0.4951, 0.0005, 0.0006], ["Ga", 0.6645, 0.3358, 0.999], ["Ga", 0.83, 0.6658, 0.0029], ["Ga", 0.825, 0.1665, 0.0015], ["N", 0.1661, 0.6668, 0.0139], ["N", 0.3302, 0.0019, 0.0144], ["N", 0.167, 0.1693, 0.0151], ["N", 0.3285, 0.5005, 0.0138], ["N", 0.5023, 0.8349, 0.0119], ["N", 0.4988, 0.3392, 0.0129], ["N", 0.6621, 0.6678, 0.0132], ["N", 0.8321, 0.0027, 0.0138], ["N", 0.6595, 0.1675, 0.0147], ["N", 0.831, 0.4992, 0.0149], ["N", 0.9993, 0.8356, 0.0147], ["N", 0.9941, 0.3327, 0.0153], ["Ga", 0.1669, 0.6663, 0.0568], ["Ga", 0.3333, 0.0008, 0.0571], ["Ga", 0.1671, 0.1669, 0.0574], ["Ga", 0.3337, 0.5003, 0.0566], ["Ga", 0.5014, 0.8336, 0.0558], ["Ga", 0.5003, 0.3351, 0.0559], ["Ga", 0.6647, 0.6667, 0.056], ["Ga", 0.8323, 0.9997, 0.0565], ["Ga", 0.6656, 0.1673, 0.0571], ["Ga", 0.8327, 0.4992, 0.0573], ["Ga", 0.0002, 0.8337, 0.0574], ["Ga", 0.9991, 0.3332, 0.0575], ["N", 0.0, 0.5, 0.0709], ["N", 0.1667, 0.8333, 0.0709], ["N", 0.0, 0.0, 0.0709], ["N", 0.1667, 0.3333, 0.0709], ["N", 0.3333, 0.6667, 0.0709], ["N", 0.3333, 0.1667, 0.0709], ["N", 0.5, 0.5, 0.0709], ["N", 0.6667, 0.8333, 0.0709], ["N", 0.5, 0.0, 0.0709], ["N", 0.6667, 0.3333, 0.0709], ["N", 0.8333, 0.6667, 0.0709], ["N", 0.8333, 0.1667, 0.0709], ["Ga", 0.0, 0.5, 0.1138], ["Ga", 0.1667, 0.8333, 0.1138], ["Ga", 0.0, 0.0, 0.1138], ["Ga", 0.1667, 0.3333, 0.1138], ["Ga", 0.3333, 0.6667, 0.1138], ["Ga", 0.3333, 0.1667, 0.1138], ["Ga", 0.5, 0.5, 0.1138], ["Ga", 0.6667, 0.8333, 0.1138], ["Ga", 0.5, 0.0, 0.1138], ["Ga", 0.6667, 0.3333, 0.1138], ["Ga", 0.8333, 0.6667, 0.1138], ["Ga", 0.8333, 0.1667, 0.1138], ["N", 0.1667, 0.6667, 0.1278], ["N", 0.3333, 1.0, 0.1278], ["N", 0.1667, 0.1667, 0.1278], ["N", 0.3333, 0.5, 0.1278], ["N", 0.5, 0.8333, 0.1278], ["N", 0.5, 0.3333, 0.1278], ["N", 0.6667, 0.6667, 0.1278], ["N", 0.8333, 1.0, 0.1278], ["N", 0.6667, 0.1667, 0.1278], ["N", 0.8333, 0.5, 0.1278], ["N", 0.0, 0.8333, 0.1278], ["N", 1.0, 0.3333, 0.1278], ["Ga", 0.1667, 0.6667, 0.1707], ["Ga", 0.3333, 1.0, 0.1707], ["Ga", 0.1667, 0.1667, 0.1707], ["Ga", 0.3333, 0.5, 0.1707], ["Ga", 0.5, 0.8333, 0.1707], ["Ga", 0.5, 0.3333, 0.1707], ["Ga", 0.6667, 0.6667, 0.1707], ["Ga", 0.8333, 1.0, 0.1707], ["Ga", 0.6667, 0.1667, 0.1707], ["Ga", 0.8333, 0.5, 0.1707], ["Ga", 0.0, 0.8333, 0.1707], ["Ga", 1.0, 0.3333, 0.1707], ["N", 0.0, 0.5, 0.1848], ["N", 0.1667, 0.8333, 0.1848], ["N", 0.0, 0.0, 0.1848], ["N", 0.1667, 0.3333, 0.1848], ["N", 0.3333, 0.6667, 0.1848], ["N", 0.3333, 0.1667, 0.1848], ["N", 0.5, 0.5, 0.1848], ["N", 0.6667, 0.8333, 0.1848], ["N", 0.5, 0.0, 0.1848], ["N", 0.6667, 0.3333, 0.1848], ["N", 0.8333, 0.6667, 0.1848], ["N", 0.8333, 0.1667, 0.1848], ["Ga", 0.0, 0.5, 0.2276], ["Ga", 0.1667, 0.8333, 0.2276], ["Ga", 0.0, 0.0, 0.2276], ["Ga", 0.1667, 0.3333, 0.2276], ["Ga", 0.3333, 0.6667, 0.2276], ["Ga", 0.3333, 0.1667, 0.2276], ["Ga", 0.5, 0.5, 0.2276], ["Ga", 0.6667, 0.8333, 0.2276], ["Ga", 0.5, 0.0, 0.2276], ["Ga", 0.6667, 0.3333, 0.2276], ["Ga", 0.8333, 0.6667, 0.2276], ["Ga", 0.8333, 0.1667, 0.2276], ["N", 0.1667, 0.6667, 0.2417], ["N", 0.3333, 1.0, 0.2417], ["N", 0.1667, 0.1667, 0.2417], ["N", 0.3333, 0.5, 0.2417], ["N", 0.5, 0.8333, 0.2417], ["N", 0.5, 0.3333, 0.2417], ["N", 0.6667, 0.6667, 0.2417], ["N", 0.8333, 1.0, 0.2417], ["N", 0.6667, 0.1667, 0.2417], ["N", 0.8333, 0.5, 0.2417], ["N", 0.0, 0.8333, 0.2417], ["N", 1.0, 0.3333, 0.2417], ["H", 0.3333, 1.0, 0.264], ["H", 0.1667, 0.1667, 0.264], ["H", 0.3333, 0.5, 0.264], ["H", 0.5, 0.8333, 0.264], ["H", 0.6667, 0.6667, 0.264], ["H", 0.6667, 0.1667, 0.264], ["H", 0.8333, 0.5, 0.264], ["H", 0.0, 0.8333, 0.264], ["H", 1.0, 0.3333, 0.264], ["O", 0.8444, 0.1697, 0.8561], ["O", 0.6412, 0.075, 0.7103], ["O", 0.3591, 0.2153, 0.8615], ["O", 0.0539, 0.3364, 0.8107], ["Al", 0.7044, 0.2019, 0.8412], ["O", 0.9154, 0.2842, 0.7586], ["Al", 0.5709, 0.3372, 0.7495], ["N", 0.9967, 0.4958, 0.9581], ["O", 0.1057, 0.2872, 0.9628], ["O", 0.6293, 0.6463, 0.7042], ["Al", 0.0495, 0.7679, 0.9004], ["O", 0.9749, 0.7401, 0.8651], ["N", 0.3597, 0.8548, 0.7957], ["O", 0.6517, 0.3214, 0.6569], ["Al", 0.7194, 0.5193, 0.8815], ["Al", 0.54, 0.6997, 0.6728], ["Al", 0.3108, 0.2473, 0.7867], ["O", 0.4953, 0.7939, 0.6994], ["Al", 0.1929, 0.6045, 0.8826], ["O", 0.9913, 0.4789, 0.6569], ["O", 0.8555, 0.6724, 0.9625], ["O", 0.7927, 0.9392, 0.893], ["Al", 0.5166, 0.2356, 0.8775], ["O", 0.5153, 0.7331, 0.9057], ["N", 0.4638, 0.5008, 0.955], ["Al", 0.5074, 0.592, 0.7349], ["O", 0.8208, 0.3482, 0.8199], ["Al", 0.9747, 0.319, 0.9472], ["O", 0.2214, 0.9401, 0.8378], ["O", 0.1876, 0.5517, 0.758], ["O", 0.8461, 0.9643, 0.8121], ["N", 0.211, 0.9467, 0.8992], ["Al", 0.1625, 0.657, 0.9476], ["O", 0.5416, 0.541, 0.6555], ["O", 0.3851, 0.2689, 0.7503], ["O", 0.2385, 0.7295, 0.8551], ["O", 0.4258, 0.5374, 0.8582], ["Sn", 0.7225, 0.1793, 0.7692], ["O", 0.7512, 0.5913, 0.8083], ["O", 0.3391, 0.4777, 0.7179], ["O", 0.6654, 0.0844, 0.8102], ["Al", 0.8801, 0.8467, 0.8773], ["Al", 0.0773, 0.7541, 0.8341], ["O", 0.6863, 0.3536, 0.8634], ["O", 0.4869, 0.9956, 0.6556], ["Al", 0.84, 0.5157, 0.9451], ["O", 0.5476, 0.4113, 0.8971], ["O", 0.6673, 0.9715, 0.764], ["O", 0.0188, 0.9991, 0.9606], ["O", 0.3601, 0.1153, 0.796], ["Al", 0.0812, 0.3688, 0.7725], ["Sn", 0.1611, 0.1502, 0.6682], ["Al", 0.8271, 0.4897, 0.8003], ["O", 0.8081, 0.1981, 0.9616], ["O", 0.8471, 0.5553, 0.9084], ["O", 0.2509, 0.5108, 0.9067], ["O", 0.539, 0.1532, 0.7549], ["Al", 0.6618, 0.9118, 0.8044], ["Al", 0.1915, 0.523, 0.7186], ["O", 0.858, 0.1652, 0.658], ["O", 0.1492, 0.3205, 0.6539], ["O", 0.378, 0.6812, 0.6541], ["O", 0.5743, 0.5121, 0.7584], ["Sn", 0.3392, 0.821, 0.6803], ["Al", 0.9978, 0.4316, 0.8323], ["Al", 0.3513, 0.3666, 0.8471], ["Al", 0.556, 0.7028, 0.8664], ["Al", 0.1981, 0.9826, 0.7209], ["O", 0.1367, 0.6748, 0.9108], ["O", 0.3185, 0.6574, 0.9577], ["Al", 0.3839, 0.0009, 0.7692], ["O", 0.8547, 0.6441, 0.6547], ["O", 0.341, 0.0041, 0.6987], ["O", 0.5825, 0.3366, 0.7091], ["O", 0.1879, 0.1427, 0.7111], ["O", 0.0643, 0.4504, 0.8674], ["Al", 0.3377, 0.7303, 0.7666], ["O", 0.9332, 0.8256, 0.9131], ["O", 0.8533, 0.596, 0.7065], ["N", 0.6739, 0.3492, 0.9564], ["O", 0.851, 0.7912, 0.7595], ["O", 0.1687, 0.2896, 0.8555], ["Al", 0.3998, 0.5927, 0.9313], ["Al", 0.8716, 0.8342, 0.9472], ["Al", 0.2652, 0.3018, 0.7317], ["O", 0.9652, 0.26, 0.9106], ["O", 0.8218, 0.9347, 0.7065], ["O", 0.5576, 0.8412, 0.8434], ["Al", 0.2039, 0.0458, 0.8675], ["O", 0.0089, 0.5864, 0.8159], ["Al", 0.0048, 0.3356, 0.6709], ["N", 0.7149, 0.8459, 0.9552], ["O", 0.1503, 0.129, 0.8067], ["O", 0.0232, 0.008, 0.8615], ["O", 0.7299, 0.386, 0.77], ["Al", 0.1509, 0.1666, 0.945], ["O", 0.5075, 0.1719, 0.915], ["O", 0.3868, 0.8745, 0.7413], ["O", 0.5304, 0.093, 0.8575], ["O", 0.1641, 0.79, 0.6555], ["O", 0.0103, 0.8296, 0.8072], ["O", 0.1875, 0.2281, 0.9101], ["N", 0.9841, 0.9935, 0.6544], ["Sn", 0.3222, 0.008, 0.9352], ["Sn", 0.5439, 0.1525, 0.6877], ["Al", 0.8292, 0.991, 0.6708], ["O", 0.4782, 0.7105, 0.7535], ["Al", 0.5813, 0.5559, 0.7964], ["O", 0.4932, 0.0253, 0.9599], ["Al", 0.1365, 0.3362, 0.8911], ["O", 0.4225, 0.3988, 0.8097], ["O", 0.1906, 0.8235, 0.9607], ["O", 0.3427, 0.1894, 0.6538], ["Al", 0.0171, 0.6759, 0.6812], ["Sn", 0.4054, 0.9031, 0.8378], ["O", 0.7131, 0.6839, 0.8706], ["O", 0.0675, 0.3608, 0.7061], ["Sn", 0.0032, 0.1399, 0.8306], ["O", 0.1914, 0.3021, 0.7651], ["Al", 0.5615, 0.9077, 0.7315], ["Al", 0.826, 0.114, 0.8924], ["Sn", 0.855, 0.7826, 0.7184], ["Al", 0.6431, 0.1647, 0.9411], ["N", 0.3175, 0.1712, 0.9578], ["Al", 0.6598, 0.8866, 0.9213], ["O", 0.1717, 0.6578, 0.7009], ["O", 0.6427, 0.7363, 0.8012], ["Sn", 0.6816, 0.5008, 0.6796], ["O", 0.2031, 0.961, 0.7585], ["O", 0.0525, 0.8416, 0.7037], ["Al", 0.1758, 0.9826, 0.7997], ["O", 0.6803, 0.8457, 0.6534], ["Al", 0.8362, 0.7917, 0.7972], ["Sn", 0.4969, 0.3503, 0.9385], ["O", 0.6761, 0.0592, 0.9151]]}, "definitions": "The barrier for holes is the channel's valence edge less the insulator's, and that for electrons is the insulator's conduction edge less the channel's. By our own rule, the glass's valence edge passes over one filled level for every 20 anions, which in oxides usually puts it 0.2 to 0.7 eV under the highest, and with nitrogen can put it further. Its conduction edge passes over up to as many empty levels that are spread over fewer than ten atoms.", "run_times": ["r²SCAN and HSE06 on the channel's crystal (4 atoms): 11 s on 16 vCPUs (Intel Xeon).", "melt, quench and vibrations of the glass with PET-MAD, 6 runs (126 atoms): 1,376 to 3,179 s each on 4 vCPUs (AMD EPYC, Intel Xeon).", "r²SCAN relaxation of the glass in the DFT code, 6 runs (126 atoms): 186 to 390 s each on 16 vCPUs (Intel Xeon).", "levels of the glass in the DFT code, once with HSE06 and twice with dielectric-dependent PBE0, 6 runs (126 atoms): 310 to 476 s each on 16 vCPUs (Intel Xeon).", "melt and quench of the insulator on the channel with PET-MAD, 10 runs (303 atoms): 723 to 2,277 s each on 16 vCPUs (AMD EPYC, Intel Xeon).", "r²SCAN relaxation of the stack in the DFT code, 10 runs (393 atoms): 369 to 1,063 s each on 16 vCPUs (Intel Xeon)."]}